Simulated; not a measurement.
{"formula": "EuB6", "space_group": "Pm-3m", "property": "the elastic constants, and the bulk, shear and Young's moduli", "method": {"name": "small strains, starting from the crystal as relaxed in LDA", "program": "our DFT code", "run_in": "LDA", "as_run": ["Our DFT code strained the relaxed crystal, in LDA."], "in_general": "The cell is strained slightly along each independent direction, its atoms are relaxed, and the elastic constants are read from the stresses, in the ground state's own method and magnetic order. The moduli are Hill's means for a dense polycrystal at 0 K. They say how a perfect crystal gives at first, and nothing of when it yields or breaks. Our DFT code, VASP or ABINIT gives the forces and stresses, and our own scripts fit the constants to them. Outside our DFT code they also relax the atoms, and they correct VASP's stress for its cutoff."}, "notes": ["Our DFT code strained the relaxed crystal, in LDA."], "caution": "Some of these results are doubtful; see the notes after them.", "values": {"bulk_modulus_in_GPa": 167, "shear_modulus_in_GPa": 112, "Young's_modulus_in_GPa": 274}, "structure": {"cell": {"a": 4.089}, "sites": [["Eu", "1a", 0, 0, 0], ["B", "6f", 0.2009, 0.5, 0.5]], "relaxed_in": "LDA", "starting_structure": "a measured one from the Crystallography Open Database"}, "notes_on_the_results": {"notes": ["Elastic constants in GPa (atoms relaxed under strains of about 2%, averaged over magnetic domains): C₁₁ = 475, C₁₂ = 13.5, C₄₄ = 65.5.", "A polycrystal, by Hill's mean: bulk modulus 167 GPa, shear modulus 112 GPa, Young's modulus 274 GPa, Poisson's ratio 0.23. The crystal is so anisotropic that the mean is only a rough guide, since Reuss's and Voigt's bounds put the shear modulus between 91.8 and 132 GPa."]}, "run_times": {"this_calculation": ["Our DFT code, LDA relaxation in a fixed cell for the elastic constants, 5 runs (14 atoms, 2,601 k-points, spin-polarised): from 16 s (3 steps) to 2.8 min (5 steps) on 16 vCPUs, summing to 9.1 min."]}}